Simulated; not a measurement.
{"formula": "SrZrGe2O7", "space_group": "C2", "property": "elastic stiffness", "method": {"name": "r²SCAN, from the stresses under strains of about 1% with the atoms relaxed, at 0 K", "program": "dft", "known_error": "In our tests of r²SCAN on semiconductors and insulators without moments, the bulk modulus was typically 6% from the measured one (167 crystals), and the shear modulus 4%, mostly too high (57)."}, "notes": ["The constants are the independent ones, in Voigt's notation, with x along a and y in the plane of a and b.", "The first three moduli are a polycrystal's, as Hill's means of Reuss's and Voigt's bounds, and they give the sound speeds and the Debye temperature. The hydrostatic bulk modulus is a single crystal's, in the limit of zero pressure. The minimum conductivity is Cahill's estimate of what vibrations alone would carry in the same solid fully disordered, at high temperature, and isn't the crystal's.", "An elastically stable crystal can still have unstable vibrations.", "The remaining notes are on the crystal's structure and ground state.", "The gap in r²SCAN is typically 20 to 30% too narrow, by our tests."], "structure": {"cell": {"a": 7.211, "b": 8.888, "c": 4.859, "beta": 100.09}, "sites": [["Sr", "2a", 0, 0, 0], ["Zr", "2a", 0, 0.5952, 0], ["Ge", "4c", 0.2166, 0.2725, 0.4275], ["O", "2b", 0, 0.1961, 0.5], ["O", "4c", 0.1225, 0.7788, 0.2642], ["O", "4c", 0.1776, 0.4395, 0.2353], ["O", "4c", 0.2182, 0.6301, 0.7848]], "relaxed_in": "r²SCAN", "starting_structure": "a calculated one from the Open Quantum Materials Database"}, "values": {"bulk_modulus_GPa": 119, "shear_modulus_GPa": 52.0, "young_modulus_GPa": 136, "poisson_ratio": 0.31, "elastically_stable": true, "elastic_constants_GPa": {"C11": 232, "C12": 76.5, "C13": 97.1, "C22": 153, "C23": 105, "C33": 187, "C44": 65.3, "C55": 76.8, "C66": 47.5, "C15": -3.9, "C25": 39.5, "C35": 23.3, "C46": 19.5}, "density_g_per_cm3": 4.72, "hydrostatic_bulk_modulus_GPa": 113, "bulk_modulus_bounds_GPa": [113, 125], "shear_modulus_bounds_GPa": [46.6, 57.5], "universal_anisotropy_index": 1.3, "bulk_over_shear_modulus": 2.29, "young_moduli_along_x_y_z_GPa": [169, 80.0, 105], "linear_compressibilities_along_x_y_z_per_TPa": [1.75, 5.16, 1.93], "longitudinal_sound_speed_km_per_s": 6.32, "transverse_sound_speed_km_per_s": 3.32, "mean_sound_speed_km_per_s": 3.71, "debye_temperature_K": 459, "minimum_lattice_thermal_conductivity_W_per_m_K": 1.2}, "ground_state": {"method": "r²SCAN", "program": "dft", "energy_above_hull_meV_per_atom": 12, "magnetic_order": "none"}, "run_times": {"this_property": ["r²SCAN relaxation in a fixed cell for the elastic constants, 9 runs (11 atoms, 128 k-points): from 8 s (1 step) to 27 s (5 steps) on 16 vCPUs (AMD EPYC), summing to 2.7 min."]}}